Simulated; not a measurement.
{"formula": "La2Rh2AsPO2", "space_group": "P4mm", "property": "Bader charges", "method": {"name": "r²SCAN, with Bader's analysis of the density", "program": "our DFT code", "known_error": "In our tests on over 100 crystals, our DFT code's and VASP's mean charges of an element differed by 0.01 e in the median, and by about 0.3 e at most, in perchlorates, where our DFT code's match a calculation with all the electrons."}, "notes": ["A Bader charge is not an oxidation state: in a salt it's usually smaller, and in an alloy it also counts how the atoms share the space.", "Our own script averages the atoms' charges, and gives any maximum of the density on a bond between two like atoms of a non-metal or metalloid to those atoms.", "Electrons between the atoms, as in an electride, count as an atom's unless the density has a maximum there."], "caution": "The crystal's structure or ground state is in some doubt; see the notes after the results.", "values": {"mean_charges_e": {"La": 2.0, "Rh": -0.25, "As": -0.4, "P": -0.41, "O": -1.35}, "mean_basin_volumes_Å3": {"La": 19.4, "Rh": 17.8, "As": 21.9, "P": 19.7, "O": 13.4}}, "structure": {"cell": {"a": 4.08, "c": 8.586}, "sites": [["La", "1a", 0, 0, 0], ["La", "1b", 0.5, 0.5, 0.284], ["Rh", "2c", 0.5, 0, 0.6535], ["As", "1a", 0, 0, 0.4927], ["P", "1b", 0.5, 0.5, 0.785], ["O", "2c", 0.5, 0, 0.1424]], "relaxed_in": "r²SCAN", "starting_structure": "a calculated one from the Open Quantum Materials Database"}, "ground_state": {"method": "r²SCAN", "program": "our DFT code", "energy_above_hull_meV_per_atom": 0, "magnetic_order": "ferromagnetic", "kind_of_order_is_decided_in_this_method": false}, "notes_on_the_results": {"notes": ["The remaining notes are on the crystal's structure and ground state.", "The magnetic order is undecided, since the lowest states are too close to rank with confidence. DFT often gives a metal weak moments that the real one lacks, so this one's may not be real."]}, "run_times": {"this_property": ["Our DFT code, r²SCAN single point with Bader charges (8 atoms, 576 k-points, spin-polarised): 98 s on 4 vCPUs (AMD EPYC)."]}}